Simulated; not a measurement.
{"formula": "LaAgOS", "space_group": "P4/nmm", "property": "shifts of the vibrations at Γ with pressure", "method": {"name": "harmonic modes at Γ, from force constants by perturbation theory in r²SCAN, in cells with 2% less and more volume, with the shape and atoms relaxed", "program": "The DFT code, with our own scripts for the modes and their slopes", "known_error": "In our tests on 14 insulators without moments, half of 62 measured slopes, all under 10 cm⁻¹ per GPa, were met within 0.4, and nine in ten within 1.1."}, "notes": ["A Grüneisen parameter is −d ln ν/d ln V, and a slope is that times the frequency over the bulk modulus, both at zero pressure and 0 K.", "Under 50 cm⁻¹ neither a Grüneisen parameter nor a slope counts as a value, since a small error in the forces can change them much.", "In our tests, two codes' Grüneisen parameters differed by up to 0.15 for lines above 170 cm⁻¹, and mostly by up to 0.4 for those from 90 to 150, and none under 90 was compared. For a line near 90 cm⁻¹ that pressure softens fast, they were −5.9 and −4.4.", "Polar modes are taken at their transverse frequencies.", "The remaining notes are on the crystal's structure and ground state.", "r²SCAN puts Cu's and Ag's filled d levels too high, so such a compound's gap is typically 0.6 to 1.1 eV too narrow, and can close."], "values": {"highest_mode_slope_cm-1_per_GPa": 3.5, "highest_mode_gruneisen_parameter": 0.58, "least_gruneisen_parameter_of_modes_from_50_cm-1": 0.58, "modes": [{"frequency_cm-1": 35, "symmetry": "Eu", "allowed_in": "infrared", "gruneisen_parameter": null, "slope_cm-1_per_GPa": null, "kinetic_energy_and_motion": "Ag 62%, La 32%"}, {"frequency_cm-1": 55, "symmetry": "B1g", "allowed_in": "Raman", "gruneisen_parameter": 4.2, "slope_cm-1_per_GPa": 3.0, "kinetic_energy_and_motion": "Ag 100%"}, {"frequency_cm-1": 88, "symmetry": "A2u", "allowed_in": "infrared", "gruneisen_parameter": 2.0, "slope_cm-1_per_GPa": 2.3, "kinetic_energy_and_motion": "Ag 51%, La 43%"}, {"frequency_cm-1": 106, "symmetry": "Eg", "allowed_in": "Raman", "gruneisen_parameter": 1.5, "slope_cm-1_per_GPa": 2.0, "kinetic_energy_and_motion": "Ag 70%, S 16%"}, {"frequency_cm-1": 110, "symmetry": "Eu", "allowed_in": "infrared", "gruneisen_parameter": 6.1, "slope_cm-1_per_GPa": 8.7, "kinetic_energy_and_motion": "S 86%"}, {"frequency_cm-1": 117, "symmetry": "Eg", "allowed_in": "Raman", "gruneisen_parameter": 1.5, "slope_cm-1_per_GPa": 2.2, "kinetic_energy_and_motion": "La 85%, Ag 15%"}, {"frequency_cm-1": 178, "symmetry": "Eg", "allowed_in": "Raman", "gruneisen_parameter": 3.05, "slope_cm-1_per_GPa": 7.1, "kinetic_energy_and_motion": "S 84%"}, {"frequency_cm-1": 183, "symmetry": "A2u", "allowed_in": "infrared", "gruneisen_parameter": 2.43, "slope_cm-1_per_GPa": 5.8, "kinetic_energy_and_motion": "S 80%"}, {"frequency_cm-1": 188, "symmetry": "A1g", "allowed_in": "Raman", "gruneisen_parameter": 0.81, "slope_cm-1_per_GPa": 2.0, "kinetic_energy_and_motion": "La 93%"}, {"frequency_cm-1": 262, "symmetry": "A1g", "allowed_in": "Raman", "gruneisen_parameter": 1.22, "slope_cm-1_per_GPa": 4.1, "kinetic_energy_and_motion": "S 93%"}, {"frequency_cm-1": 299, "symmetry": "Eu", "allowed_in": "infrared", "gruneisen_parameter": 1.25, "slope_cm-1_per_GPa": 4.8, "kinetic_energy_and_motion": "O 91%; stretches La–O"}, {"frequency_cm-1": 306, "symmetry": "B1g", "allowed_in": "Raman", "gruneisen_parameter": 0.91, "slope_cm-1_per_GPa": 3.6, "kinetic_energy_and_motion": "O 100%; stretches La–O"}, {"frequency_cm-1": 432, "symmetry": "Eg", "allowed_in": "Raman", "gruneisen_parameter": 0.82, "slope_cm-1_per_GPa": 4.6, "kinetic_energy_and_motion": "O 100%; stretches La–O"}, {"frequency_cm-1": 461, "symmetry": "A2u", "allowed_in": "infrared", "gruneisen_parameter": 0.58, "slope_cm-1_per_GPa": 3.5, "kinetic_energy_and_motion": "O 88%; stretches La–O"}], "bulk_modulus_GPa": 77, "percent_change_of_axes_for_1_percent_of_volume": {"a": 0.23, "c": 0.54}}, "structure": {"origin_choice": 2, "cell": {"a": 4.069, "c": 9.1}, "sites": [["Ag", "2a", 0.75, 0.25, 0], ["La", "2c", 0.25, 0.25, 0.3646], ["O", "2b", 0.75, 0.25, 0.5], ["S", "2c", 0.25, 0.25, 0.8081]], "relaxed_in": "r²SCAN", "starting_structure": "a measured one from the Crystallography Open Database"}, "ground_state": {"method": "r²SCAN", "program": "dft", "energy_above_hull_meV_per_atom": 0, "magnetic_order": "none"}, "notes_on_the_results": {"notes": ["A separate calculation of its harmonic spectrum, by frozen waves, found no imaginary mode at its own wavevectors."]}, "run_times": {"this_property": ["r²SCAN relaxation in a fixed cell, 5 runs (8 atoms, 256 k-points): from 9 s (1 step) to 22 s (4 steps) on 4 vCPUs (AMD EPYC), summing to 76 s.", "r²SCAN DFPT Γ-point phonons with their ground state, 3 runs (8 atoms, 100 k-points): 15 s each on 16 vCPUs (AMD EPYC), summing to 45 s.", "Together these used 17 vCPU-minutes."]}}